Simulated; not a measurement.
{"formula": "MnPt6Al5", "space_group": "C2/m", "property": "magnetic ground state among collinear orders", "method": {"name": "r²SCAN", "program": "dft", "known_error": "On metals of V to Ni other than oxides and halides in our tests, it told rightly whether a magnet has a net moment or is an antiferromagnet in 82 of 96, made strong magnets' net moments 14% too large on average, and gave moments to 13 of 22 that have no magnetic order. Its competing phases and elements may have used any of our builds. Put on one zero, their energies agreed within 0.13 meV per atom in nine of ten, but about one magnetic run in fifty ended in another state."}, "notes": ["The moments are spins alone, and a site's is that within a sphere whose radius is about 0.4 of its atom's shortest bond.", "A label such as Pt2 counts that element's sites, in the structure's order.", "The values with spin–orbit coupling rest on a further run, with no atom moved and the spins started along c. All the others leave it out.", "Plain r²SCAN's moments in the antiferromagnetic metals that we tested were about right where the measured ones are large, but 1 to 2 μB too high where those are about 2 μB or less. Plain r²SCAN also gives moments, small or large, to many metals that have no magnetic order."], "caution": "Some of these results are doubtful; see the notes after them.", "values": {"magnetic_order": "antiferromagnetic", "kind_of_order_is_decided_in_this_method": true, "net_moment_μB_per_formula_unit": 0.0, "site_moments_μB": {"Mn": [4.06, -4.06], "Pt2": [0.05, -0.05]}, "with_spin_orbit": {"sizes_of_spin_moments_μB": {"Mn": 4.05}}, "without_it_on_the_same_k_points": {"sizes_of_spin_moments_μB": {"Mn": 4.07}}, "list_of_orders": [{"order": "the ground state's order (spins opposed in all of the Mn–Mn pairs at 4.18 Å, none at 6.70 Å and none at 7.23 Å)", "energy_meV_per_magnetic_atom": -33}, {"order": "spins opposed in all of the Mn–Mn pairs at 4.18 Å, none at 6.70 Å and all at 7.23 Å", "energy_meV_per_magnetic_atom": -16.8}, {"order": "parallel spins", "energy_meV_per_magnetic_atom": 0}, {"order": "spins opposed in none of the Mn–Mn pairs at 4.18 Å, all at 6.70 Å and half at 7.23 Å", "energy_meV_per_magnetic_atom": 3.1}]}, "structure": {"cell": {"a": 12.816, "b": 6.72, "c": 4.172, "beta": 104.61}, "sites": [["Mn", "2a", 0, 0, 0], ["Pt", "4h", 0, 0.2706, 0.5], ["Pt", "8j", 0.1691, 0.2664, 0.1727], ["Al", "2b", 0, 0.5, 0], ["Al", "4i", 0.1575, 0, 0.656], ["Al", "4i", 0.3263, 0, 0.3226]], "relaxed_in": "r²SCAN", "starting_structure": "a calculated one from the Alexandria database"}, "ground_state": {"method": "r²SCAN", "program": "dft", "energy_above_hull_meV_per_atom": 82}, "notes_on_the_results": {"notes": ["By their coarse meshes of k-points, the list's energies can be several meV off.", "Spins are opposed in all of the Mn–Mn pairs at 4.17 Å. The spins form alternating (001) layers, 4.0 Å apart.", "This is the lowest state found from six collinear starts. The list's distances and energies, per Mn, are from rougher runs with fewer k-points, on the structure relaxed from parallel spins. With the two compared states relaxed and with the full k-points, this state lies 26 meV per Mn below parallel spins. The list leaves out further states, from +9.6 up."]}}